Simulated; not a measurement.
{"formula": "Tl2NdTbSe4", "space_group": "P2/m", "property": "relaxed structure and formation energy", "method": {"name": "r²SCAN+rVV10", "program": "our DFT code"}, "notes": ["A learned potential took the relaxation's first steps, and DFT finished it. No distortion of lower symmetry was looked for, except any that an order of spins or orbitals brings, so the crystal may be unstable against one.", "The values with spin–orbit coupling rest on a further run, with no atom moved. All the others leave it out. In our tests on six compounds, our DFT code and VASP differed by 0.01 eV per atom on average in the coupling's effect on the formation energy.", "The hull is built from a list of measured and predicted phases of these elements, in the same method. Most of those were relaxed by a learned potential and then loosely by DFT, which in a few left the potential's cell as it was.", "A label such as Tl1 counts that element's sites, in the structure's order.", "The formation energy is relative to hcp Tl, double hcp Nd, hcp Tb (taken without spin, though weak 5d moments would lower that metal by about 20 meV per atom in r²SCAN with 4f frozen) and trigonal Se.", "Our list of phases has no other structure of this formula, so none was compared.", "Nd and Tb are calculated as trivalent, with their 4f electrons held in the core, so those moments and levels are left out. Their PAW files are pslibrary's, regenerated with an added f projector that was set by agreement with VASP.", "Holding 4f in the core leaves false steps in formation energy from one lanthanide to the next. The energy above the hull mostly cancels these steps. A frozen 4f shell overstates the lanthanides' contraction. In our r²SCAN tests against measured cells, insulators' volumes were typically 2% too large with Pr or Nd and 1 to 2% too small with Dy to Tm, against 0.5% too large with Y, La or Lu.", "The gap in r²SCAN+rVV10 is typically 20 to 30% too narrow, by our tests.", "Its values with spin–orbit coupling are our DFT code's without it, plus the changes that VASP finds in r²SCAN, since our DFT code can't add it with our PAW files that hold 4f electrons in the core."], "values": {"formation_energy_eV_per_atom": -1.594, "energy_above_hull_meV_per_atom": 3, "band_gap_eV": 1.29, "gap_is_direct": false, "least_direct_gap_eV": 1.42, "density_g_per_cm3": 7.23, "volume_Å3_per_atom": 29.51, "magnetic_order_without_4f_moments": "none", "formation_energy_with_spin_orbit_eV_per_atom": -1.56, "band_gap_with_spin_orbit_eV": 1.25, "least_direct_gap_with_spin_orbit_eV": 1.37, "dimensions_of_bonding": 3, "is_polar": false, "nearest_neighbours_Å": {"Tb–Se": 2.88, "Nd–Se": 2.95, "Tl–Se": 3.27}, "neighbours": {"Tl1": "6 Se (4 at 3.32 and 2 at 3.33 Å) [TlSe₆ octahedron, angles 79 to 101°]", "Tl2": "6 Se at 3.27 Å [TlSe₆ octahedron, angles 78 to 102°]", "Nd": "6 Se at 2.95 Å [NdSe₆ octahedron, angles 86 to 94°]", "Tb": "6 Se (2 at 2.88 and 4 at 2.89 Å) [TbSe₆ octahedron, angles 87 to 93°]", "Se1": "1 Tb at 2.88 Å, 2 Nd at 2.95 Å and 3 Tl (2 at 3.27 and 1 at 3.33 Å)", "Se2": "2 Tb at 2.89 Å, 1 Nd at 2.95 Å and 3 Tl (1 at 3.27 and 2 at 3.32 Å)"}, "lowest_mixture_of_other_formulas": [{"formula": "TlNdSe2", "space_group": "R-3m", "share_of_atoms": 0.5, "formation_energy_eV_per_atom": -1.585, "structure_is_from": "the Materials Project"}, {"formula": "TlTbSe2", "space_group": "R-3m", "share_of_atoms": 0.5, "formation_energy_eV_per_atom": -1.609, "structure_is_from": "the Materials Project"}], "energy_above_that_mixture_meV_per_atom": 3}, "structure": {"cell": {"a": 7.299, "b": 4.212, "c": 8.054, "beta": 107.56}, "sites": [["Tl", "1a", 0, 0, 0], ["Tl", "1e", 0.5, 0.5, 0], ["Nd", "1f", 0, 0.5, 0.5], ["Tb", "1g", 0.5, 0, 0.5], ["Se", "2m", 0.2441, 0, 0.7118], ["Se", "2n", 0.2705, 0.5, 0.2915]], "relaxed_in": "r²SCAN+rVV10", "before_relaxation": {"source": "a calculated one from the Alexandria database", "space_group": "P2/m", "cell": {"a": 7.391, "b": 4.266, "c": 8.142, "beta": 107.58}, "sites": [["Tl", "1a", 0, 0, 0], ["Tl", "1e", 0.5, 0.5, 0], ["Nd", "1f", 0, 0.5, 0.5], ["Tb", "1g", 0.5, 0, 0.5], ["Se", "2m", 0.2429, 0, 0.7094], ["Se", "2n", 0.2709, 0.5, 0.2936]]}}, "notes_on_the_results": {"notes": ["Through its 6 Se, Tl1 shares edges with 6 Tl, 4 Nd and 2 Tb, and corners with 6 Tb. Through its 6 Se, Tl2 shares edges with 6 Tl, 2 Nd and 4 Tb, and corners with 6 Nd. Through its 6 Se, Nd shares edges with 6 Tl, 2 Nd and 4 Tb, and corners with 6 Tl. Through its 6 Se, Tb shares edges with 6 Tl, 4 Nd and 2 Tb, and corners with 6 Tl.", "No moments survive from a start with parallel spins.", "The band gap is indirect, from the zone-boundary point k = (0, 0, 0.5) to the zone-boundary point k = (0.5, 0.5, −0.5). The least direct gap lies at the zone-boundary point k = (0, 0, 0.5). Here k is in the reciprocal axes of the conventional cell.", "In VASP's r²SCAN, the gap with spin–orbit coupling is 1.31 eV, against 1.35 eV without it."], "on_the_method": {"known_error": "On compounds with a large volume per atom in our tests, it missed measured formation enthalpies by 0.06 eV per atom and volumes by 1.7% on average. Its competing phases and elements may have used any of our builds. Put on one zero, their energies agreed within 0.13 meV per atom in nine of ten, but about one magnetic run in fifty ended in another state."}}, "run_times": {"relaxation_and_ground_state": ["The learned potential PET-OMat, first guess at the structure, which DFT may not use (8 atoms): 10 s on 4 vCPUs (AMD EPYC).", "Our DFT code, r²SCAN+rVV10 single point (8 atoms, 36 k-points, spin-polarised): 20 s on 4 vCPUs (Intel Xeon).", "Our DFT code, r²SCAN+rVV10 relaxation (8 atoms, 36 k-points, 6 steps): 33 s on 4 vCPUs (Intel Xeon).", "Our DFT code, r²SCAN+rVV10 relaxation (8 atoms, 168 k-points, 5 steps): 23 s on 16 vCPUs (Intel Xeon).", "Our DFT code, r²SCAN+rVV10 single point with band energies (8 atoms, 36 k-points, bands at 101 k-points): 13 s on 16 vCPUs (Intel Xeon).", "Our DFT code, r²SCAN+rVV10 single point with band energies (8 atoms, 36 k-points, bands at 51 k-points): 32 s on 4 vCPUs (Intel Xeon)."]}}